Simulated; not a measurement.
{"step": "Cu(P(CH3)3)(Cp)* + H* → Cu(P(CH3)3)* + CpH*", "abbreviations": {"CpH": "cyclopentadiene, C5H6", "Cp": "cyclopentadienyl, C5H5"}, "face": "η₂-CuAl(001)", "about": "Part of a network of reactions for the thermal atomic layer deposition of CuAl on itself. The slab was cut from the crystal at rev-vdW-DF2's lattice (a = 12.064, b = 4.085, c = 6.914 Å), and is 11.3 Å thick, with its lowest 70% of atoms held and Al and Cu outermost. That cell is monoclinic, with β = 124.9°. In rev-vdW-DF2 it had the lowest surface energy of 43 endings of 6 low-index faces that aren't polar, each in its smallest cell, at chemical potentials midway between those of the film's equilibria with its two neighbouring solids. In rev-vdW-DF2's tests of this slab with Cl, CO and an adatom, a finer k-mesh than the energies' moved an energy of adsorption by up to 0.02 eV (1.6%), a wider cell (where the site was the same) by 0.01 eV (1.1%), and more held layers by 0.05 eV (3.6%), where the percentages are of those energies' mean size. The film is taken to be this form of the crystal, though it may grow in another, or be amorphous.", "method": "Plane-wave PAW DFT in our DFT code. rev-vdW-DF2 made the structures and vibrations, from starts that learned potentials proposed, and r²SCAN+rVV10, optB88-vdW and RPBE are single points on those structures. optB88-vdW is close kin to rev-vdW-DF2, so their agreement shows little, and RPBE has no dispersion, so it binds large fragments too weakly. A star marks what is adsorbed. Each fragment is alone in its cell on a clean face, where a film that grows is crowded and rough. Energies are electronic, with no zero-point energy unless they say so. The slab is Al72Cu66, with its lowest 96 atoms held, in a cell of 1.48 nm² by 30 Å, with a dipole correction. Its k-mesh is 2×2 shifted for structures and 3×3 shifted for energies, which are extrapolated from a Gaussian smearing of 0.2 eV. Each energy had a search for lower electronic states. rev-vdW-DF2's also tested for a magnet, and the other methods have spin only where it found one. Wavenumbers are with the slab held still, so by the reduced mass the stretch of a bond to one of its atoms is too low, by up to about half where that atom is much the lighter. Reactants and products are each at their lowest found, and apart, from runs that aren't among those timed here. For a metal complex that any cycle doses, a whole silane, H2, O2, O3 and N2O, that is only among the forms in which it lands from the gas. Atoms count as bonded within 1.22 times the sum of their covalent radii plus 0.1 Å, and hollows of different stacking aren't told apart.", "search": "The learned potential PET-MAD began 64 scans, and refined the lowest. Another learned potential climbed from 32 copies of the lowest tops. DFT tried 1 of the lowest paths, and a lower one may exist. Moves between sites and conformers are taken to be faster than the step. One calculator jumped between all these structures, which is the likely cause of any warning on its trajectory's energy.", "known_errors": ["Against 15 barriers of small molecules on Ru, Rh, Ir and NiAl, derived from measurements (three are those of functionals that match molecular beams, one of them RPBE), the mean absolute error was 0.41 eV (46% of the mean size) in rev-vdW-DF2, 0.50 (55%) in r²SCAN+rVV10, 0.35 (39%) in optB88-vdW and 0.16 (18%) in RPBE. On average rev-vdW-DF2 put the 7 from the gas 0.56 eV (77%) too low, the 5 splittings on the surface 0.29 eV (31%) too low and the 3 recombinations 0.28 eV (22%) too high. In rev-vdW-DF2, 29 differences between them of over 0.2 eV (0.87 on average) were 58% off, and 86% had the right sign. So rev-vdW-DF2 missed our pass mark (0.2 eV and 25%, with differences under 50% off and 85% right in sign). RPBE met it. Trends between faces are barely tested. No measured case had a halogen, a precursor or a large ligand, or was on Mo or a silicide.", "In all 26 whole reactions that were checked against tabulated enthalpies (of metal halides, carbonyls and RuO₄), all four methods put the way from the gaseous precursor to the film too far uphill, by a mean 1.6 to 1.9 eV a molecule (47% to 57% of the mean size). Their spread doesn't show this error, and how it's shared among the steps is unknown.", "A random 162 steps were searched again on PET-MAD alone, about three times as hard and from another seed. In rev-vdW-DF2 its top was over 0.1 eV lower (about 14% of a typical barrier) in 24, and that much higher in 11. Only 10 of the lower ones were converged saddles that lead to the products, and those were at most 0.5 eV lower.", "As a test of the program alone, VASP made r²SCAN+rVV10 single points on the same structures for 1099 steps of smaller fragments without spin. Its barriers differed from our DFT code's by a mean 0.004 eV (0.6% of their mean size), and by at most 0.03."], "outcome": "The top is a saddle that was converged on DFT's forces, with a negative curvature along its mode. DFT relaxations from its two sides gave the structures before and after it. Those could stop at 0.05 eV/Å, so either may be a shelf and no true minimum. It's the highest point of a path of several stages, not all of which DFT followed. The Cu–C distance is already 2.42 Å in the minimum before this saddle, which is past what counts as a bond. DFT also followed that first stretch, and its top lies 0.42 eV lower in rev-vdW-DF2.", "top_above_the_reactants_eV": {"rev-vdW-DF2": 0.64, "r²SCAN+rVV10": 0.71, "optB88-vdW": 0.63, "RPBE": 0.6, "range": "0.11 eV, 17% of their mean size (0.08 eV without RPBE)"}, "reaction_energy_eV": {"rev-vdW-DF2": -1.02, "r²SCAN+rVV10": -0.99, "optB88-vdW": -0.99, "RPBE": -1.08, "range": "0.09 eV, 9% of their mean size (0.03 eV without RPBE)", "signs": "agree"}, "rates": {"about": "By transition-state theory, at kT/h over the highest in free energy of the top and the two sides, with no tunnelling, diffusion or count of equivalent paths. Where two fragments meet, a constant is per site, and is to be multiplied by both coverages. The adsorbate's atoms vibrate harmonically on a rigid slab, with imaginary modes and those under 50 cm⁻¹ raised to that, which understates the entropy of what is loosely bound.", "°C": [200, 300, 400], "forward": {"rev-vdW-DF2_zero_point_change_to_the_top_eV": -0.07, "rev-vdW-DF2_prefactor_over_the_top_at_300_°C_per_s": "2.2e+12", "log10_rate_constant_per_s": {"rev-vdW-DF2": [6.3, 7.4, 8.1], "r²SCAN+rVV10": [5.5, 6.7, 7.6], "optB88-vdW": [6.4, 7.4, 8.2], "RPBE": [6.7, 7.7, 8.4], "range": [1.2, 1.0, 0.8], "range_without_RPBE": [0.9, 0.7, 0.6]}}, "backward": {"rev-vdW-DF2_zero_point_change_to_the_top_eV": -0.2, "rev-vdW-DF2_prefactor_over_the_top_at_300_°C_per_s": "2.2e+13", "log10_rate_constant_per_s": {"rev-vdW-DF2": [-2.3, 0.5, 2.5], "r²SCAN+rVV10": [-2.7, 0.2, 2.2], "optB88-vdW": [-1.9, 0.9, 2.8], "RPBE": [-2.5, 0.3, 2.4], "range": [0.8, 0.7, 0.6], "range_without_RPBE": [0.8, 0.7, 0.6]}}}, "in_rev-vdW-DF2": {"apart": {"Cu(P(CH3)3)(Cp)*": "Cu to 3 Al and 2 Cu; C to 1 Al", "H*": "H to 1 Al", "Cu(P(CH3)3)*": "Cu to 3 Al and 2 Cu", "CpH*": "C to 1 Al (×4)"}, "along_the_path": {"before": {"eV_against_the_top_on_the_structures_mesh": -0.42, "parting_Cu1–C17_Å": 2.42, "forming_C21–H25_Å": 2.71, "bonded": "Cu to 2 Al and 2 Cu; C to 1 Al (×2); H to 1 Al"}, "top": {"eV_against_the_top_on_the_structures_mesh": 0.0, "parting_Cu1–C17_Å": 2.48, "forming_C21–H25_Å": 1.68, "bonded": "Cu to 2 Al and 2 Cu; C to 1 Al (×2); H to 1 Al"}, "after": {"eV_against_the_top_on_the_structures_mesh": -0.62, "parting_Cu1–C17_Å": 2.37, "forming_C21–H25_Å": 1.12, "bonded": "Cu to 2 Al and 1 Cu; C to 1 Al (×2)"}}, "at_the_top": {"bonds_to_the_slab_Å": {"Cu1–Al(s)": [2.37, 2.51], "Cu1–Cu(s)": [2.53, 2.73], "C15–Al(s)": [2.18], "C23–Al(s)": [2.1], "H25–Al(s)": [1.7]}, "own_bonds_Å": {"Cu1–P6": 2.25, "C2–P6": 1.83, "P6–C7": 1.83, "P6–C11": 1.84, "C15–C17": 1.45, "C17–C19": 1.39, "C19–C21": 1.43, "C15–C23": 1.51, "C21–C23": 1.47}, "bader_charge_e": -1.7, "bader_charges_e": {"Cu1": -0.39, "C2": -0.55, "P6": 1.54, "C7": -0.54, "C11": -0.52, "C15": -0.45, "C17": -0.11, "C19": -0.03, "C21": -0.01, "C23": -0.5}, "work_function_eV": {"clean": 4.1, "with_it": 3.12}, "d_band_centre_of_the_bonded_atoms_when_clean_eV": -3.42, "largest_move_of_a_slab_atom_Å": 0.53, "wavenumbers_cm-1": "697i 37 54 61 66 89 93 120 138 139 161 167 176 183 205 212 219 245 249 275 325 336 532 615 646 652 708 712 716 731 766 771 796 810 819 820 825 849 919 929 933 936 959 1026 1041 1059 1187 1216 1266 1269 1289 1307 1333 1386 1390 1398 1404 1406 1416 1424 1475 2915 2918 2928 2945 2996 3006 3010 3021 3025 3025 3033 3036 3084 3106", "structure_Å": "Cu1 0.00 0.00 1.75; C2 3.14 0.16 3.29; H3 3.58 0.51 2.34; H4 3.73 0.58 4.12; H5 3.20 -0.94 3.31; P6 1.39 0.69 3.38; C7 1.51 2.51 3.48; H8 1.91 2.90 2.53; H9 0.50 2.94 3.62; H10 2.16 2.83 4.31; C11 0.94 0.21 5.10; H12 1.66 0.63 5.82; H13 0.93 -0.88 5.19; H14 -0.07 0.58 5.34; C15 -3.03 -0.89 2.19; H16 -3.24 -1.96 2.31; C17 -2.08 -0.26 3.08; H18 -1.22 -0.79 3.50; C19 -2.50 1.02 3.43; H20 -1.93 1.74 4.03; C21 -3.76 1.28 2.82; H22 -4.47 2.01 3.21; C23 -4.19 0.07 2.11; H24 -5.14 -0.34 2.51; H25 -3.40 2.48 1.71; Al(s) 1.27 0.19 -0.23; Cu(s) -0.81 1.55 -0.07; Cu(s) 0.42 -2.12 0.08; Al(s) -1.89 -0.84 0.33; Al(s) -4.98 0.21 0.16; Al(s) -2.89 3.06 0.20"}}, "notes": ["Whatever has over nine atoms other than H is in a wider cell than the rest. Each energy is taken against its own cell's clean slab."], "run_times": ["a search for a fragment's poses with the learned potential PET-MAD (162 atoms): 1,763 s on 16 vCPUs (Intel Xeon).", "a search for a step's saddles with the learned potential PET-MAD (163 atoms): 7,959 s on 16 vCPUs (AMD EPYC).", "rev-vdW-DF2 search for a saddle and its ends in our DFT code, with the learned potential PET-MAD choosing the steps, 3 runs (163 atoms): 1,207 to 5,405 s each on 16 vCPUs (AMD EPYC, Intel Xeon).", "rev-vdW-DF2 relaxation of a slab in our DFT code (138 atoms): 83 s on 16 vCPUs (AMD EPYC).", "rev-vdW-DF2 single point on a slab in our DFT code, with a search for lower electronic states, 3 runs (138 to 163 atoms): 58 to 892 s each on 16 vCPUs (AMD EPYC, Intel Xeon).", "r²SCAN+rVV10 single point on a slab in our DFT code, with a search for lower electronic states, 2 runs (138 to 163 atoms): 311 to 554 s each on 16 vCPUs (AMD EPYC).", "optB88-vdW single point on a slab in our DFT code, with a search for lower electronic states, 2 runs (138 to 163 atoms): 183 to 238 s each on 16 vCPUs (Intel Xeon).", "RPBE single point on a slab in our DFT code, with a search for lower electronic states, 2 runs (138 to 163 atoms): 95 to 166 s each on 16 vCPUs (AMD EPYC, Intel Xeon).", "searches for saddles and their ends with a learned potential, and not DFT (163 atoms): 26 s on one shared H100.", "rev-vdW-DF2 force constants of an adsorbate by finite differences in our DFT code, 5 runs (163 atoms): 1,419 to 3,736 s each on 16 vCPUs (Intel Xeon)."]}